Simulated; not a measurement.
{"material": "amorphous Si₆₆Ba₃₄ oxide", "nominal_atomic_percent": {"Ba": 12.78, "O": 62.41, "Si": 24.81}, "how_its_cells_were_made": "The learned potential PET-MAD-S 1.6 cooled 6 melts of about 101 atoms (starting temperature 4000 to 4400 K) at 88 to 96 K/ps, with its pressure corrected to DFT's, to 45% of their starting temperature, and then to 300 K in a few ps. VASP, in r²SCAN+rVV10 without spin, then relaxed each glass's atoms and volume at 0 K. Springs kept the hot anions from pairing. So fast a quench leaves more disorder than a real glass has, and the composition may really crystallise or unmix.", "cell": "Number 1 of 6. One cell's values scatter about the glass's.", "atoms_in_the_cell": {"Ba": 13, "O": 63, "Si": 25}, "structure": {"method": "A learned potential's quench, last relaxed in r²SCAN+rVV10 by our DFT code.", "cubic_cell_side_angstrom": 11.537, "positions_angstrom": {"Ba": [[4.4, 3.99, 0.33], [0.04, 7.3, 8.24], [4.52, 7.0, 9.31], [2.91, 9.23, 3.39], [10.59, 4.8, 4.4], [5.79, 5.36, 5.64], [5.16, 0.91, 6.98], [9.92, 0.44, 8.91], [9.55, 4.39, 10.95], [10.95, 11.46, 1.06], [1.32, 8.18, 0.26], [7.28, 9.28, 8.87], [8.41, 1.32, 5.06]], "O": [[3.01, 5.75, 4.56], [3.06, 1.33, 0.1], [7.59, 0.62, 2.13], [0.98, 6.25, 6.18], [8.12, 9.74, 1.44], [1.52, 3.87, 0.11], [3.22, 10.56, 6.26], [0.82, 9.98, 5.49], [5.77, 8.85, 10.87], [7.1, 2.95, 9.53], [5.65, 1.29, 4.46], [1.64, 0.98, 5.77], [10.86, 2.26, 4.93], [9.39, 9.46, 10.69], [6.71, 6.56, 7.71], [0.1, 6.05, 10.77], [1.52, 3.54, 5.02], [2.99, 8.01, 5.91], [7.18, 10.32, 3.81], [3.6, 5.8, 7.11], [4.83, 9.04, 7.77], [6.15, 5.72, 11.36], [6.37, 3.32, 6.99], [8.92, 6.27, 6.19], [5.8, 3.34, 2.63], [8.64, 2.06, 7.5], [10.11, 8.63, 6.07], [2.17, 2.05, 9.2], [1.98, 8.79, 9.27], [5.12, 9.22, 5.12], [9.12, 7.12, 8.72], [6.0, 7.7, 1.71], [4.68, 1.88, 9.71], [8.51, 4.61, 8.18], [10.43, 9.86, 3.78], [3.79, 1.63, 2.5], [6.78, 0.32, 9.21], [0.72, 10.78, 10.52], [10.32, 8.56, 1.46], [7.29, 5.52, 2.2], [5.57, 10.29, 1.67], [3.64, 8.61, 1.03], [10.14, 11.25, 6.2], [7.53, 8.26, 5.3], [2.02, 11.11, 1.94], [8.29, 7.23, 0.44], [6.99, 10.67, 6.4], [1.21, 1.98, 1.83], [8.0, 3.87, 4.11], [2.78, 5.94, 10.87], [1.12, 10.96, 7.92], [3.19, 11.21, 9.51], [1.33, 4.51, 9.09], [11.12, 4.14, 1.94], [4.03, 3.38, 4.43], [9.64, 7.38, 3.85], [11.11, 2.61, 9.75], [0.5, 2.75, 7.29], [6.39, 1.66, 0.09], [8.1, 3.13, 1.49], [0.68, 7.93, 3.04], [9.07, 1.29, 11.49], [2.27, 4.24, 2.56]], "Si": [[7.64, 3.21, 7.96], [8.26, 6.18, 7.8], [4.88, 2.28, 3.54], [9.02, 7.66, 5.35], [2.55, 1.02, 1.63], [5.2, 8.88, 0.81], [2.56, 6.39, 6.06], [7.83, 1.63, 0.87], [6.88, 6.56, 0.97], [1.42, 5.16, 10.6], [2.68, 4.22, 4.14], [1.02, 3.6, 1.64], [1.66, 11.03, 6.4], [6.31, 1.59, 10.0], [3.22, 1.19, 10.04], [6.7, 9.67, 5.21], [0.84, 2.96, 8.86], [8.97, 8.72, 0.49], [7.05, 10.61, 2.24], [1.75, 10.37, 9.37], [10.71, 10.04, 5.41], [4.07, 9.12, 6.41], [10.71, 8.38, 3.04], [7.34, 3.97, 2.68], [0.67, 2.31, 5.74]]}}, "density": {"method": "The volume that VASP's r²SCAN+rVV10 gave after the learned potential's quench.", "known_error": "It was 4% from the measured density (root mean square) in 45 oxide glasses and dense films.", "g_per_cm3": 3.78}, "thermal_conductivity": {"method": "Calculated by the harmonic theory of Allen and Feldman, in r²SCAN+rVV10 without spin, by our plane-wave PAW DFT code. That relaxed the cell's atoms again at its volume, to 0.003 eV/Å, and found its force constants by perturbation theory, at 500 eV and Γ. They were interpolated to 4×4×4 wavevectors, with the long-ranged forces of the Born charges. A mode's diffusivity sums its couplings to the others by the heat flux, and we gave that sum's delta function a Gaussian's standard deviation of 1.3 meV, which is four spacings of the lower half of the modes. The modes have Bose–Einstein statistics, and the structure is frozen at every temperature. Anharmonicity, the long free paths of sound waves, any electrons' heat and a film's interfaces are left out.", "known_error": "It usually reads low, and it failed its check on films. For about 55 bulk oxide glasses at room temperature, it gave a median 0.8 of the measured value, and 0.65 to 1.1 for eight in ten. About a quarter of those were measured as diffusivities, which we multiplied by our own heat capacities. For 19 oxide and nitride films the median was 0.8 too, but that range was 0.5 to 1.6, and it predicted the changes between one laboratory's films no better than assuming none. In–Zn and In–Ga–Zn oxides read 0.45 to 0.75, and no oxide of Hf or Zr could be checked. Other temperatures are nearly unchecked, and the cold values can be much lower still, as Si₃N₄'s was at 100 K.", "at_300_k_w_per_m_k": 0.589, "along_x_y_and_z_at_300_k_w_per_m_k": [0.528, 0.635, 0.604], "by_temperature_w_per_m_k": {"100 K": 0.337, "150 K": 0.434, "200 K": 0.502, "250 K": 0.551, "300 K": 0.589, "400 K": 0.643, "500 K": 0.677, "600 K": 0.7}}, "dielectric_response": {"method": "Perturbation theory in r²SCAN+rVV10 by our DFT code, on a shifted 2×2×2 mesh, with the ions' part from the harmonic modes at Γ. One soft mode can dominate that part in a cell.", "known_error": "These weren't themselves checked against measurements. In 356 oxide cells both constants were a median 2% above those of a method in VASP, whose static constant erred by about 25% against measured oxides. That one was 1.6 to 1.8 times too high for five of nine films with much La or Zr, and only 0.4 to 0.6 of the four highest measured constants, those of Nb₂O₅, SrTa₂O₆, LaLuO₃ and a bismuth borate.", "electronic_dielectric_constant": 2.68, "static_dielectric_constant": 8.74, "mean_born_charges_e": {"Ba": 2.64, "O": -1.79, "Si": 3.15}}, "run_times": ["r²SCAN+rVV10 relaxation, perturbation theory with a field and Allen–Feldman sums in our DFT code (101 atoms): 576 s on 16 vCPUs (AMD EPYC)."]}